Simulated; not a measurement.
{"formula": "Al4SiO8", "space_group": "C2/m", "property": "Seebeck coefficient against doping and temperature", "of": {"carriers": "electrons"}, "method": {"name": "Boltzmann equation at a constant relaxation time, on HSE06's bands with spin–orbit coupling, as our own script fitted them to its levels and r²SCAN's", "program": "The DFT code and BoltzTraP2 26.3.1", "known_error": "In our only tests with gaps over 1 eV in r²SCAN, on three oxides and TiCoSb, whose gaps reach 2.2 eV, it fell short of all 14 measured coefficients, typically by a third."}, "notes": ["BoltzTraP2 interpolated the bands from 172 k-points that symmetry leaves distinct, and misses further points near the edges by about 1 meV.", "Each mass is that of one parabolic band with as many electrons and the same conductivity or Seebeck coefficient.", "The values without an axis are for grains of all orientations side by side. In so low a symmetry the axes are the conductivity's principal ones, which are found anew at each doping and temperature.", "While one sign of carrier conducts, the coefficient depends on how the relaxation time changes with energy, and not on its length. The second set of values has scattering in proportion to the density of states, which in doped crystals missed measurements by more, nearly always falling short, and sometimes had the wrong sign.", "The highest power factor is sought among the dopings of 10¹⁷ to 10²¹ per cm³ that give the coefficient the carriers' own sign, and leave the Fermi level within 0.5 eV of the gap.", "Doping only moves the Fermi level in the static crystal's bands, which is crude at 10²¹ per cm³. Phonon drag and polarons are left out, and whether the crystal can be so doped or so heated isn't calculated.", "The remaining notes are on the crystal's structure and ground state.", "The gap in r²SCAN is typically 20 to 30% too narrow, by our tests."], "caution": "Some of these results are doubtful; see the notes after them.", "structure": {"cell": {"a": 11.779, "b": 2.854, "c": 9.036, "beta": 125.56}, "sites": [["Al", "4i", 0.2415, 0, 0.6399], ["Al", "4i", 0.4611, 0, 0.2804], ["Si", "2a", 0, 0, 0], ["O", "4i", 0.1116, 0, 0.6974], ["O", "4i", 0.1577, 0, 0.2116], ["O", "4i", 0.3558, 0, 0.5391], ["O", "4i", 0.4427, 0, 0.0728]], "relaxed_in": "r²SCAN", "starting_structure": "a calculated one from the Open Quantum Materials Database"}, "values": {"net_doping_per_cm3": [1e+18, 1e+19, 1e+20, 1e+21], "seebeck_coefficient_microvolt_per_K": {"300 K": [-379, -190, -57, null], "600 K": [-469, -274, -107, null], "900 K": [-522, -326, -146, null]}, "seebeck_coefficient_with_scattering_by_density_of_states_microvolt_per_K": {"300 K": [-330, -149, -36, null], "600 K": [-420, -228, -73, null], "900 K": [-472, -277, -105, null]}, "seebeck_coefficient_by_axis_microvolt_per_K": {"best conducting": {"300 K": [-379, -191, -57, null], "600 K": [-469, -274, -107, null], "900 K": [-523, -326, -147, null]}, "second": {"300 K": [-379, -190, -57, null], "600 K": [-468, -274, -106, null], "900 K": [-522, -325, -146, null]}, "third": {"300 K": [-379, -190, -57, null], "600 K": [-468, -274, -106, null], "900 K": [-522, -325, -145, null]}}, "conductivity_over_relaxation_time_1e18_per_ohm_m_s": {"300 K": [0.068, 0.68, 6.5, null], "600 K": [0.066, 0.66, 6.4, null], "900 K": [0.065, 0.65, 6.3, null]}, "conductivity_over_relaxation_time_by_axis_1e18_per_ohm_m_s": {"best conducting": {"300 K": [0.074, 0.74, 7.1, null], "600 K": [0.073, 0.72, 7.0, null], "900 K": [0.071, 0.71, 6.9, null]}, "second": {"300 K": [0.068, 0.68, 6.5, null], "600 K": [0.067, 0.66, 6.4, null], "900 K": [0.065, 0.65, 6.3, null]}, "third": {"300 K": [0.061, 0.61, 5.8, null], "600 K": [0.06, 0.6, 5.7, null], "900 K": [0.058, 0.58, 5.6, null]}}, "fermi_level_above_the_conduction_band_bottom_eV": {"300 K": [-0.05, 0.02, 0.18, null], "600 K": [-0.15, -0.02, 0.17, null], "900 K": [-0.28, -0.09, 0.15, null]}, "conductivity_mass_in_electron_masses": {"300 K": [0.41, 0.42, 0.44, null], "600 K": [0.42, 0.43, 0.44, null], "900 K": [0.43, 0.44, 0.45, null]}, "seebeck_mass_in_electron_masses": {"300 K": [0.41, 0.41, 0.42, null], "600 K": [0.41, 0.41, 0.42, null], "900 K": [0.42, 0.42, 0.42, null]}, "highest_power_factor_over_relaxation_time_1e10_W_per_m_K2_s": {"300 K": 2.7, "600 K": 7.4, "900 K": 13}, "doping_at_that_power_factor_per_cm3": {"300 K": 2e+19, "600 K": 7e+19, "900 K": 1e+20}, "seebeck_coefficient_at_that_power_factor_microvolt_per_K": {"300 K": -131, "600 K": -132, "900 K": -136}, "gap_of_these_bands_eV": 6.63}, "ground_state": {"method": "r²SCAN", "program": "dft", "energy_above_hull_meV_per_atom": 61, "magnetic_order": "none"}, "notes_on_the_results": {"notes": ["The bands are r²SCAN's, corrected by a fit to HSE06's own levels at 63 k-points. Near the edges the fit misses a point that is left out of it by about 2 meV, on average.", "The bands have a gap of 6.63 eV, against a gap of 5.54 eV in r²SCAN with spin–orbit coupling.", "Within 0.3 eV of their bottom, the conduction bands have minima at Γ (one valley).", "A null Seebeck coefficient at one doping is where the Fermi level would lie over 0.5 eV beyond the gap, which wasn't calculated."]}, "run_times": {"this_property": ["r²SCAN+SOC single point with band energies, 4 runs (13 atoms, 80 k-points): from 8 s (bands at 42 k-points) to 12 s (bands at 78 k-points) on 16 vCPUs (AMD EPYC), summing to 38 s.", "Gaussian-process model of a hybrid's correction to the bands, 3 runs: 1 s each on 4 vCPUs (Intel Xeon), summing to 3 s.", "HSE06+SOC single point with band energies, 2 runs (13 atoms, 48 k-points, light settings): 38 s (bands at 26 k-points) and 50 s (bands at 20 k-points) on 16 vCPUs (AMD EPYC).", "BoltzTraP2, band interpolation and Boltzmann transport (13 atoms, 5 bands, 172 irreducible k-points): 7 s on 4 vCPUs (Intel Xeon).", "BoltzTraP2, band interpolation and search for valleys (13 atoms, 5 bands, 172 irreducible k-points): 4 s on 4 vCPUs (Intel Xeon).", "Together these used 35 vCPU-minutes."]}}